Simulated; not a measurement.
{"formula": "WAlSi", "space_group": "P3_212", "property": "optical response and colour of a metal", "method": {"name": "r²SCAN", "program": "dft", "known_error": "In our tests on 21 metals, its reflectance near 633 nm missed the measured one by 4 percentage points in the median, but by 19 to 28 in copper, TiN and AuAl₂, and in an earlier test by 38 in VN."}, "notes": ["The spectrum is that of independent particles, without local fields or spin–orbit coupling. The free electrons' damping isn't calculated, but taken as 0.1 eV. The transitions between bands are smeared by 0.1 eV, and their lifetimes, which would smooth peaks and dips, are left out.", "A reflectance is a flat surface's at normal incidence, and the colour is that of its mirror reflection in daylight. They and ε are means over polarisations. The film is free-standing and has that mean ε, and the sunlight is AM1.5G. The sphere is far smaller than the wavelength, and a value for a range is a mean over photon energy. The dip is the lowest clear local minimum from 390 to 750 nm, and its place is only rough.", "The lowest plasmon is taken as the first energy at which ε₁ rises through zero with an ε₂ under 2, or under 5 if that zero is sharp. The strongest peak of energy loss can lie far higher. Over 8 eV ε₁ often grazes zero, so the plasmon can be many eV wide, and another zero could have counted. Its energy hasn't been tested against measurement."], "structure": {"cell": {"a": 4.727, "c": 6.584}, "sites": [["W", "3a", 0.1601, 0.8399, "2/3"], ["Al", "3a", 0.5, 0.5, "2/3"], ["Si", "3a", 0.8254, 0.1746, "2/3"]], "relaxed_in": "r²SCAN", "starting_structure": "a calculated one, made by putting other elements into a structure from the Materials Project or the Crystallography Open Database and relaxing it with the learned potential PET-OMat"}, "values": {"unscreened_plasma_energy_of_free_electrons_eV": 3.16, "least_unscreened_plasma_energy_over_polarisations_eV": 2.56, "polarisation_of_plasmon_and_onset": "along c", "lowest_plasmon_eV": 21.51, "interband_onset_eV": null, "reflectance_percent": {"450 nm": 40, "550 nm": 43, "633 nm": 44, "650 nm": 44}, "permittivity_at_633_nm": {"ε1": 16, "ε2": 14}, "dip_in_reflectance": {"wavelength_nm": 460, "reflectance_percent": 40}, "interband_ε2": {"0.5 eV": 26, "0.75 eV": 11, "1 eV": 8.6, "1.25 eV": 11, "1.5 eV": 11, "2 eV": 15, "3 eV": 14, "5 eV": 22}, "colour_CIELAB": {"L*": 72, "a*": 0, "b*": 3, "C*": 3}, "sunlight_absorbed_by_an_opaque_piece_percent": 56, "daylight_through_a_10_nm_film_percent": 27, "width_of_hyperbolic_range_eV": 0.0, "absorption_of_a_small_sphere_in_water_um2_per_um3": {"400 to 700 nm": 7.5, "700 to 1350 nm": 4.2}, "mean_interband_ε2_from_800_to_2500_nm": 12}, "ground_state": {"method": "r²SCAN", "program": "dft", "energy_above_hull_meV_per_atom": 0, "magnetic_order": "none"}, "notes_on_the_results": {"notes": ["The free electrons' plasma energy is 3.16 eV (2.6 across c and 4.1 along c). The plasmon is given for light polarised along c, where the crystal conducts best. That polarisation's ε₁ first rises through zero at 0.97 eV, but with an ε₂ of 5.8 that is too damped to count as a plasmon. The lowest zero that is sharp, or has little loss, is the plasmon at 21.51 eV.", "Up to 8 eV, the mean ε₂ of the transitions between bands has local peaks of 15 at 2.1 eV and 22 at 5.0 eV. For light polarised along c, the ε₂ of the transitions between bands is already over 1 at 0.3 eV, the lowest energy that is looked at, so no onset is given. A clear window, in which it stays under 1 just above the plasmon, is looked for only where the plasmon lies under 5 eV.", "Between 0.5 and 5 eV, a small sphere of it in water absorbs with its most prominent peak at 0.92 eV, where its cross-section for each volume is 7.5 μm² per μm³ and ε is −3.1 + 6.0i for the polarisation that absorbs most. By 5 eV that cross-section has risen further, to 21. The sphere's plasmon needs ε₁ near −3.5 and a small ε₂.", "From 5.66 eV to 6.25 eV, ε₁ is negative for one polarisation and positive for another, and that is the widest of several such stretches. But to count as hyperbolic it has to be larger in size than ε₂ in both, and no such range is 0.05 eV wide. Within that stretch it comes nearest at 6.00 eV, where ε is −2.8 + 21i across c and 0.88 + 17i along c."]}, "run_times": {"this_property": ["r²SCAN single point with independent-particle optics (9 atoms, 567 k-points, 55 empty bands): 6.1 min on 4 vCPUs (AMD EPYC)."]}}